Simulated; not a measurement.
{"formula": "Ca8Ga2Ge", "space_group": "C2/m", "property": "relaxed structure and formation energy", "method": {"name": "r²SCAN", "program": "dft", "known_error": "On alloys and other crystals with few anions or none in our tests, it missed measured formation enthalpies by 0.05 eV per atom and volumes by 1.5% on average. Its competing phases and elements may have used any of our builds. Put on one zero, their energies agreed within 0.13 meV per atom in nine of ten, but about one magnetic run in fifty ended in another state."}, "notes": ["A learned potential took the relaxation's first steps, and DFT finished it. No distortion of lower symmetry was looked for, except any that an order of spins or orbitals brings, so the crystal may be unstable against one.", "The hull is built from a list of measured and predicted phases of these elements, in the same method. Most of those were relaxed by a learned potential and then loosely by DFT, which in a few left the potential's cell as it was.", "The states at the Fermi level are averaged over about 0.1 eV.", "A label such as Ca1 counts that element's sites, in the structure's order.", "The formation energy is relative to fcc Ca, α-Ga and diamond Ge.", "Our list of phases has no other structure of this formula, so none was compared."], "caution": "Some of these results are doubtful; see the notes after them.", "values": {"formation_energy_eV_per_atom": -0.391, "energy_above_hull_meV_per_atom": 40, "cohesive_energy_eV_per_atom": 2.77, "band_gap_eV": 0.0, "states_at_fermi_level_per_eV_per_atom": 0.38, "unenhanced_sommerfeld_coefficient_mJ_per_K2_per_mol_of_atoms": 0.9, "density_g_per_cm3": 2.64, "volume_Å3_per_atom": 30.47, "magnetic_order": "ferromagnetic", "kind_of_order_is_decided_in_this_method": false, "net_moment_μB_per_formula_unit": 1.85, "dimensions_of_bonding": 3, "is_polar": false, "nearest_neighbours_Å": {"Ca–Ga": 3.03, "Ca–Ge": 3.11}, "neighbours": {"Ca1": "1 Ge at 3.11 Å, 2 Ga at 3.32 Å and 7 Ca at 3.52 to 3.93 Å", "Ca2": "3 Ga (1 at 3.13 and 2 at 3.29 Å), 1 Ge at 3.19 Å and 6 Ca at 3.55 to 3.59 Å", "Ca3": "3 Ga (1 at 3.03 and 2 at 3.36 Å) and 8 Ca at 3.52 to 3.73 Å", "Ca4": "1 Ga at 3.10 Å, 2 Ge at 3.15 Å and 5 Ca (1 at 3.52, 2 at 3.53 and 2 at 3.57 Å)", "Ga": "9 Ca at 3.03 to 3.36 Å", "Ge": "8 Ca (2 at 3.11, 4 at 3.15 and 2 at 3.19 Å) [cube]"}, "lowest_mixture_of_other_formulas": [{"formula": "Ca28Ga11", "space_group": "Imm2", "share_of_atoms": 0.645, "formation_energy_eV_per_atom": -0.362, "structure_is_from": "the Materials Project"}, {"formula": "Ca2Ge", "space_group": "Pnma", "share_of_atoms": 0.273, "formation_energy_eV_per_atom": -0.723, "structure_is_from": "the Materials Project"}, {"formula": "Ca", "share_of_atoms": 0.083}], "energy_above_that_mixture_meV_per_atom": 40}, "structure": {"cell": {"a": 18.66, "b": 5.22, "c": 7.277, "beta": 108.97}, "sites": [["Ca", "4i", 0.0951, 0, 0.4385], ["Ca", "4i", 0.1651, 0, 0.9605], ["Ca", "4i", 0.2915, 0, 0.6871], ["Ca", "4i", 0.4709, 0, 0.207], ["Ga", "4i", 0.3198, 0, 0.2996], ["Ge", "2a", 0, 0, 0]], "relaxed_in": "r²SCAN", "before_relaxation": {"source": "a calculated one from the Alexandria database", "space_group": "C2/m", "cell": {"a": 18.515, "b": 5.264, "c": 7.364, "beta": 109.85}, "sites": [["Ca", "4i", 0.0961, 0, 0.4415], ["Ca", "4i", 0.1654, 0, 0.9568], ["Ca", "4i", 0.2958, 0, 0.6939], ["Ca", "4i", 0.4726, 0, 0.2121], ["Ga", "4i", 0.32, 0, 0.3041], ["Ge", "2a", 0, 0, 0]]}}, "notes_on_the_results": {"notes": ["The relaxed crystal is itself among the listed phases, one from Alexandria.", "The magnetic order is undecided, since a rougher run with opposed spins, which are slight within the atomic spheres, ended near or below parallel spins and wasn't followed up. DFT often gives a metal weak moments that the real one lacks, so this one's may not be real."]}, "run_times": {"relaxation_and_ground_state": ["The learned potential PET-MAD, first guess at the structure, which DFT may not use (11 atoms): 10 s on 4 vCPUs (Intel Xeon).", "r²SCAN single point, 2 runs (11 atoms): 15 s (36 k-points, spin-polarised) and 21 s (120 k-points, light settings) on 4 vCPUs (AMD EPYC).", "r²SCAN single point, 11 runs: from 13 s (11 atoms, 120 k-points, spin-polarised, light settings) to 49 s (22 atoms, 60 k-points, spin-polarised, light settings) on 16 vCPUs (AMD EPYC), summing to 4.3 min.", "r²SCAN relaxation, 2 runs (11 atoms, 135 k-points, 5 steps): 17 s and 30 s (spin-polarised) on 16 vCPUs (AMD EPYC).", "r²SCAN single point with band energies, 3 runs (11 atoms, 315 k-points, spin-polarised): from 31 s (bands at 15 k-points) to 41 s (bands at 204 k-points) on 16 vCPUs (AMD EPYC), summing to 1.8 min.", "Together these used 1.9 vCPU-hours."]}}